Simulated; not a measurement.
{"formula": "SrLaI2Br2", "space_group": "C2/c", "property": "orbital make-up of the electronic states", "method": {"name": "r²SCAN+rVV10, with Löwdin's projections of the states", "program": "our DFT code", "known_error": "In our tests on 61 crystals, our DFT code and VASP agreed within 0.05 eV on a centre and 1 point on a share nine times in ten, but another choice of orbitals often changes a share by 10 to 60% of itself, and typically moves a centre by 0.1 eV, or by 0.3 for an early metal's d and 0.7 for a metal's p."}, "notes": ["Our DFT code projects the states on free atoms' orbitals, made orthogonal by Löwdin's method, and our own script averages over energy, so counts and shares are approximate.", "A shell's centre is the mean energy of the middle 80% of its filled states, over all its element's atoms, and its marks are the means around their 10% and 90% points. Its count includes its share of the bonds, so a formally empty shell has one too.", "Energies are from the Fermi level, and states are counted down to −12 eV, or −17 for La 5d, I 5p and Br 4p. A shell may have gaps between its marks, so its centre is a mean and needn't be a level. Weight in a distant band can pull a mark far out, and the centre too.", "Densities of states are of both spins, and are converged to about 5%, except beside narrow peaks and in dips. Those at the Fermi level are averaged over about 0.1 eV, so beside a steep edge they take in its tail.", "The rest of the states lies in shells that aren't named, such as most elements' outer s, or in no orbital, as between the atoms. Most metals' empty p shells aren't projected on, so their neighbours' counts and shares take in part of that weight.", "The empty d shell of Sr is projected on for the shares, and not for the counts.", "The d shells of Sr and La are wide enough to take in part of the neighbours' states, so their weight in the filled states and at the Fermi level can be too high.", "The f shell of La is empty in the free atom, so its count is mixed in from other states, and its weight in the filled states and at the Fermi level depends much on the projection.", "These states are calculated without spin–orbit coupling, which would split Br 4p and I 5p."], "caution": "Some of these results are doubtful; see the notes after them.", "structure": {"cell": {"a": 9.943, "b": 14.482, "c": 7.191, "beta": 125.92}, "sites": [["Sr", "4e", 0, 0.1241, 0.25], ["La", "4e", 0, 0.5, 0.25], ["I", "8f", 0.1249, 0.3161, 0.6037], ["Br", "8f", 0.1948, 0.0552, 0.756]], "relaxed_in": "r²SCAN+rVV10", "starting_structure": "a calculated one, made by putting other elements into a structure from the Materials Project or the Crystallography Open Database and relaxing it with the learned potential PET-OMat"}, "values": {"filled_shells": {"La 5d": {"electrons_per_atom": 2.0, "centre_eV": -3.96, "lower_mark_eV": null, "upper_mark_eV": -0.6}, "La 4f": {"electrons_per_atom": 0.2, "centre_eV": -2.89, "lower_mark_eV": -6.1, "upper_mark_eV": -0.2}, "I 5p": {"electrons_per_atom": 5.5, "centre_eV": -5.09, "lower_mark_eV": -6.4, "upper_mark_eV": -4.3}, "Br 4p": {"electrons_per_atom": 5.5, "centre_eV": -5.99, "lower_mark_eV": -6.9, "upper_mark_eV": -4.8}}, "states_at_the_fermi_level_per_eV_per_atom": 0.095, "mean_states_per_eV_per_atom_in_ranges_from_the_fermi_level": {"−1.5 to 0 eV": 0.11, "−0.3 to 0 eV": 0.083, "0 to 0.3 eV": 0.11, "0 to 1.5 eV": 2.11}, "shares_at_the_fermi_level_percent": {"La 5d": 51, "La 4f": 39, "Sr 4d": 3, "I 5p": 1, "Br 4p": 1, "the rest": 5}, "states_at_the_fermi_level_per_eV_per_atom_of_its_element": {"Sr 4d": 0.016, "La 5d": 0.29, "La 4f": 0.22, "I 5p": 0.004, "Br 4p": 0.003}}, "ground_state": {"method": "r²SCAN+rVV10", "program": "our DFT code", "energy_above_hull_meV_per_atom": 5, "magnetic_order": "none"}, "notes_on_the_results": {"notes": ["Part of La 5d lies far down, among the s bands, which pull its lower mark down to −8.5 eV, so that isn't given as a value.", "Averaged over about 0.1 eV, the curve that gives the ranges' means has 0.014 at its own Fermi level, so the figures at the Fermi level depend much on how the states are smeared and sampled.", "Within 1.5 eV of the Fermi level the density of states, per eV and atom and averaged over about 0.1 eV, is highest (5.19) at +0.65 eV. It stays above half of that from +0.48 to +0.88 eV. Unaveraged, it is under 0.002, as in a gap or a very light band, from about −0.13 to +0.13 eV.", "The remaining notes are on the crystal's structure and ground state.", "The ground state's bands, in r²SCAN+rVV10, touch or overlap only slightly, and that functional can close a real gap."]}, "run_times": {"this_property": ["Our DFT code, r²SCAN+rVV10 single point with density of states, 2 runs (12 atoms, 5×5×5 k-mesh, 11×11×11 k-mesh for the density of states): 2.0 to 2.9 min each on 16 vCPUs (Intel Xeon).", "Of these, the runs added for the analysis of the shells (methods run: r²SCAN+rVV10) used 47 vCPU-minutes.", "Of these, the runs added for the analysis of the Fermi level (methods run: r²SCAN+rVV10) used 32 vCPU-minutes.", "A calculation may also rest on runs that weren't added for it."]}}